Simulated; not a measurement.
{"formula": "YAuGe", "space_group": "P6_3mc", "property": "relaxed structure and ground state", "method": {"name": "SCAN", "program": "VASP 6.6.1", "in_general": "The crystal is relaxed with density functional theory in VASP, a plane-wave PAW code, using SCAN, a meta-GGA functional, with spin. DFT starts from a learned potential's guess (PET-MAD or PET-OMat) where that lies near the starting structure, and from the starting structure too where the guess goes far. A few collinear magnetic orders are tried wherever a moment survives, and the relaxation keeps the starting symmetry unless such an order lowers it. All this is at 0 K, for perfectly ordered crystals, without zero-point energy, spin–orbit coupling, a Hubbard U or long-range dispersion forces. VASP gives the energies, forces and stresses, and our own optimiser moves the atoms and the cell, with the stress corrected for the finite cutoff."}, "structure": {"cell": {"a": 4.373, "c": 7.42}, "sites": [["Y", "2a", 0, 0, 0], ["Au", "2b", "1/3", "2/3", 0.2169], ["Ge", "2b", "1/3", "2/3", 0.7889]], "relaxed_in": "SCAN", "starting_structure": "a measured one from the Crystallography Open Database", "before_relaxation": {"space_group": "P6_3mc", "cell": {"a": 4.41, "c": 7.309}, "sites": [["Y", "2a", 0, 0, 0], ["Au", "2b", "1/3", "2/3", 0.2159], ["Ge", "2b", "1/3", "2/3", 0.7909]]}}, "values": {"volume_Å3_per_atom": 20.48, "density_g_per_cm3": 9.69, "formation_energy_eV_per_atom": -1.088, "band_gap_eV": 0.0, "magnetic_order": "none"}, "measured": ["Measured at an unlisted temperature: a = 4.410 Å and c = 7.309 Å (Schnelle et al., Journal of Physics Condensed Matter, 1997; COD 1510171). The relaxed volume is 0.2% smaller. In the measured cell, the relaxed fractional coordinates put every atom within 0.02 Å of its measured place."], "notes_on_the_results": {"notes": ["Relaxed YAuGe: space group P6_3mc, 6 atoms in the primitive cell, 20.48 Å³ per atom, 9.69 g/cm³", "Neighbours: Y has 6 Ge (3 at 2.97 and 3 at 3.31 Å) and 6 Au (3 at 2.99 and 3 at 3.28 Å). Au has 4 Ge (3 at 2.58 and 1 at 3.18 Å) and 6 Y (3 at 2.99 and 3 at 3.28 Å). Ge has 4 Au (3 at 2.58 and 1 at 3.18 Å) and 6 Y (3 at 2.97 and 3 at 3.31 Å). The shortest Y–Y distance is 3.71 Å.", "Formation energy: −1.088 eV per atom, from hcp Y (space group P6_3/mmc, ferromagnetic in SCAN, unlike the real metal), fcc Au (space group Fm-3m) and Ge (space group Fd-3m).", "Magnetism: no moments. No lower state came from starting with parallel spins.", "Band gap (SCAN): none, as the valence and conduction bands overlap, by at least 0.40 eV. The density of states at the Fermi level, averaged over about 0.1 eV, is 0.19 per eV per atom."]}, "run_times": {"this_calculation": ["VASP, SCAN single point, 4 runs (6 atoms): from 2.2 min (320 k-points, light settings) to 6.2 min (320 k-points, spin-polarised, light settings) on 4 vCPUs (AMD EPYC), summing to 16 min.", "The learned potential PET-OMat, finite-difference Hessian to precondition DFT's relaxation, 2 runs (6 atoms): 7 to 8 s each on 4 vCPUs (Intel Xeon).", "VASP, SCAN relaxation, 2 runs (6 atoms): 6.5 min (196 k-points, 4 steps) and 7.5 min (486 k-points, 3 steps) on 16 vCPUs.", "VASP, SCAN single point with band energies (6 atoms, 486 k-points, bands at 385 k-points): 13 min on 16 vCPUs (Intel Xeon).", "Together these used 8.3 vCPU-hours."]}}